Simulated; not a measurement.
{"material": "amorphous Ge₃₉Se₆₁", "family": "selector and phase-change alloys", "design": {"base": "Se", "second": "Ge", "second_percent": 39, "third": null, "third_percent": 0, "fourth": null, "fourth_percent": 0}, "nominal_atomic_percent": {"Ge": 39.0, "Se": 61.0}, "method": "One cell of this glass, which learned potentials quenched from the melt and DFT then relaxed. One cell's values scatter about the glass's. The melts were cooled under a load, which was chosen to bring six trial glasses near their measured densities. So fast a quench leaves more disorder than a real glass has, and the composition may really crystallise or unmix. VASP then calculated the cells in r²SCAN+rVV10 at one k-point, without spin. A cell counts as relaxed if no force is over 0.15 eV/Å. A learned potential proposes how the ions follow a strain or a field, and directions in which it slides are pinned. That can leave one cell's modulus a fifth too high. The moduli are Voigt's averages, an upper bound. Neighbours are counted within 0.4 Å of the sum of their covalent radii but not across four-membered rings, and their means are over the atoms. The mean bond length averages each kind of bond's median. The formation energy is from the elements' crystals and molecules, whose runs had their own cutoff and k-meshes, with no correction. The electrons' responses are plain r²SCAN's. The spectrum is of independent electrons on a finer mesh, with the empty bands raised by HSE06's shift. Tauc's line is fitted where α is 100,000 to 400,000 per cm. The index is at 1550 nm, from that spectrum alone. The index leaves out the defects' absorption, below the Tauc gap or under 0.25 eV in r²SCAN. A nearly gapless cell's index can be a fifth from the others'.", "check_against_measurements": {"summary": "Against measurements on chalcogenide films and glasses, this method's mean error, and its root-mean-square error in a change, were: density 3% low and 4% (32 cases, and 1 with no value); Young's modulus 14% low and 20% (32 cases); index 7% high and 11% (18 cases); dielectric constant κ 4% high and 24% (8 cases, and 2 with no value); Tauc gap 22% low and 29% (27 cases). Over amorphous materials of all sorts, they were 1% high and 2% for 50 bond lengths, and 1% high and 13% for 53 coordination numbers. Between like materials the Tauc gap did no better than predicting no change. There were too few cases to judge dielectric constant κ. No formation energy or thermal conductivity was compared.", "properties": {"density": {"bar": "met", "least_change_taken_as_resolved": "10%"}, "Young's modulus": {"bar": "missed, with an error in a change of 20%, against a bar of 13% and 44% for predicting no change", "least_change_taken_as_resolved": "22%"}, "refractive index": {"bar": "missed, with an error in a change of 11%, against a bar of 3.5% and 22% for predicting no change", "least_change_taken_as_resolved": "13%"}, "mean bond length": {"bar": "missed, with an error in a change of 2.7% among films, against a bar of 2% and 22% for predicting no change", "least_change_taken_as_resolved": "4%"}, "mean coordination number": {"bar": "missed, with an error in a change of 13% (15% among films), against a bar of 10% and 69% for predicting no change", "least_change_taken_as_resolved": "17%"}}, "failed": {"Tauc gap, between like materials": "an error in a change of 29%, against a bar of 9% and 24% for predicting no change"}}, "atoms_in_the_cell": {"Ge": 39, "Se": 61}, "density_g_per_cm3": 4.567, "youngs_modulus_gpa": 21.254, "mean_coordination": 2.72, "mean_bond_length_angstrom": 2.404, "formation_energy_ev_per_atom": -0.176, "static_dielectric_constant": 15.287, "refractive_index": 2.905, "tauc_gap_ev": 1.163, "bulk_modulus_gpa": 18.19, "shear_modulus_gpa": 8.141, "electronic_dielectric_constant": 7.934, "hse06_gap_between_levels_at_gamma_ev": 1.246, "failures": [], "structure_from_the_learned_potential": {"cubic_cell_side_angstrom": 13.979, "positions_angstrom": {"Ge": [[12.997, 13.375, 10.991], [9.4, 0.756, 11.311], [13.209, 0.332, 4.475], [5.876, 8.053, 5.756], [12.328, 4.552, 7.408], [12.753, 6.562, 0.521], [4.072, 6.236, 12.328], [0.626, 1.866, 2.141], [9.405, 13.624, 2.392], [4.0, 4.986, 5.971], [0.611, 10.418, 10.399], [2.928, 9.692, 4.481], [13.488, 10.678, 3.299], [8.785, 11.951, 10.256], [10.738, 8.196, 2.115], [9.394, 1.916, 5.655], [8.218, 10.467, 8.237], [7.442, 7.294, 13.398], [13.132, 7.361, 9.286], [3.814, 8.944, 13.755], [7.732, 2.714, 2.102], [3.459, 11.584, 1.485], [6.927, 3.668, 12.69], [10.689, 8.352, 6.898], [0.918, 4.619, 13.414], [0.683, 3.851, 8.08], [4.401, 11.246, 7.4], [8.992, 8.692, 11.126], [6.216, 2.425, 7.517], [2.77, 12.45, 12.246], [4.398, 13.788, 9.163], [0.536, 7.164, 6.164], [9.472, 10.753, 3.773], [7.504, 4.961, 5.486], [8.549, 11.055, 0.527], [5.78, 0.459, 0.333], [0.689, 3.288, 5.035], [0.684, 12.298, 7.605], [0.466, 1.004, 9.87]], "Se": [[1.879, 10.026, 0.623], [8.477, 8.901, 2.061], [1.075, 6.339, 1.066], [9.802, 13.82, 9.158], [3.972, 13.516, 6.815], [10.009, 10.867, 6.809], [2.688, 9.72, 6.845], [8.09, 7.253, 5.29], [11.541, 9.16, 4.158], [4.395, 6.808, 0.65], [6.935, 9.349, 12.012], [13.291, 11.973, 5.473], [13.024, 9.044, 7.601], [9.661, 6.812, 12.269], [7.657, 4.3, 7.745], [4.764, 8.374, 3.702], [13.21, 3.508, 3.029], [2.752, 0.633, 10.787], [2.214, 1.646, 3.885], [0.954, 8.672, 3.754], [12.654, 5.029, 12.706], [5.727, 1.673, 2.547], [11.018, 2.445, 7.277], [10.4, 0.014, 4.561], [9.501, 1.558, 1.026], [11.074, 5.893, 2.071], [13.836, 3.177, 10.35], [0.422, 0.778, 7.561], [7.722, 13.167, 12.063], [5.022, 2.392, 12.877], [4.764, 6.767, 7.398], [6.206, 1.28, 9.589], [5.394, 10.609, 0.464], [3.884, 3.039, 7.344], [12.691, 11.742, 9.267], [4.786, 11.487, 9.721], [8.873, 3.099, 11.332], [12.4, 5.883, 5.467], [1.452, 2.375, 13.947], [7.387, 12.415, 2.433], [6.25, 5.664, 11.441], [11.455, 0.429, 12.5], [7.216, 0.969, 5.915], [11.272, 5.907, 9.155], [1.17, 6.243, 8.652], [0.271, 12.003, 12.505], [9.106, 3.776, 4.043], [3.175, 11.955, 3.806], [10.437, 10.548, 11.276], [13.478, 13.771, 2.059], [7.631, 4.671, 0.794], [3.173, 13.737, 0.509], [6.446, 10.406, 6.362], [2.457, 4.716, 11.574], [10.779, 11.867, 1.62], [13.36, 8.48, 11.326], [5.562, 4.601, 4.247], [3.495, 8.403, 11.487], [12.201, 8.902, 0.402], [2.121, 5.406, 4.646], [8.454, 8.163, 8.834]]}}, "structure_relaxed_by_dft": {"cubic_cell_side_angstrom": 14.064, "positions_angstrom": {"Ge": [[13.071, 13.407, 11.165], [9.651, 0.847, 11.592], [13.435, 0.311, 4.403], [5.705, 8.133, 5.662], [12.389, 4.628, 7.439], [13.02, 6.536, 0.609], [4.318, 6.169, 12.331], [0.639, 1.855, 2.044], [9.161, 13.706, 2.732], [3.888, 5.051, 6.122], [0.522, 10.387, 10.347], [2.771, 9.624, 4.354], [13.384, 10.62, 3.169], [9.288, 12.119, 10.346], [10.84, 8.222, 2.059], [9.414, 2.108, 5.669], [8.167, 10.894, 8.358], [7.803, 7.385, 13.505], [13.119, 7.398, 9.338], [4.026, 8.896, 13.819], [7.647, 2.811, 2.162], [3.518, 11.554, 1.398], [7.038, 3.639, 12.797], [10.624, 8.805, 6.881], [1.096, 4.611, 13.472], [0.642, 3.877, 8.164], [4.317, 11.282, 7.2], [9.504, 8.949, 11.366], [6.212, 2.492, 7.573], [2.916, 12.507, 12.196], [4.39, 13.818, 9.082], [0.51, 7.2, 6.166], [8.993, 10.696, 3.725], [7.402, 5.066, 5.516], [8.662, 11.186, 13.903], [5.956, 0.355, 0.501], [0.534, 3.121, 5.051], [0.419, 12.248, 7.619], [0.375, 0.949, 9.917]], "Se": [[2.025, 9.934, 0.494], [8.615, 8.87, 1.561], [1.267, 6.263, 1.114], [10.194, 0.138, 9.415], [3.901, 13.605, 6.753], [9.981, 11.233, 6.738], [2.498, 9.841, 6.722], [7.952, 7.366, 5.302], [11.482, 9.199, 4.122], [4.582, 6.726, 0.576], [7.324, 9.557, 12.135], [13.335, 12.057, 5.346], [12.999, 9.155, 7.717], [9.997, 6.944, 12.404], [7.63, 4.421, 7.782], [4.45, 8.077, 3.663], [13.298, 3.492, 2.949], [2.768, 0.602, 10.761], [2.189, 1.611, 3.843], [0.785, 8.616, 3.643], [12.921, 5.067, 12.81], [5.615, 1.8, 2.587], [11.046, 2.585, 7.312], [10.511, 0.305, 4.612], [9.226, 1.399, 1.112], [11.243, 5.906, 2.063], [13.85, 3.132, 10.412], [0.231, 0.659, 7.611], [7.894, 13.329, 12.032], [5.266, 2.177, 12.942], [4.663, 6.923, 7.426], [6.287, 1.12, 9.535], [5.537, 10.541, 0.638], [3.871, 3.145, 7.561], [12.573, 11.729, 9.5], [4.686, 11.491, 9.561], [9.109, 3.172, 11.651], [12.462, 5.939, 5.488], [1.552, 2.33, 13.958], [7.205, 12.622, 3.305], [6.397, 5.479, 11.357], [11.632, 0.302, 12.854], [7.283, 1.089, 5.941], [11.301, 5.911, 9.207], [1.086, 6.274, 8.697], [0.437, 12.007, 12.516], [9.06, 3.939, 4.052], [3.046, 11.897, 3.679], [10.679, 10.863, 12.235], [13.579, 13.829, 1.995], [7.558, 4.766, 0.823], [3.302, 13.736, 0.441], [6.236, 10.431, 6.041], [2.642, 4.685, 11.63], [10.533, 11.927, 2.064], [13.385, 8.485, 11.397], [5.419, 4.592, 4.374], [3.84, 8.379, 11.516], [12.53, 8.897, 0.527], [1.976, 5.354, 4.82], [9.046, 8.605, 9.065]]}}, "run_times": ["melt and quench on a learned NEP in LAMMPS, and an anneal on PET-MAD-S 1.6, 6 runs (100 atoms): 710 to 750 s each on 4 vCPUs (Intel Xeon).", "r²SCAN+rVV10 relaxation in VASP, 6 runs (100 atoms): 349 to 3,459 s each on 16 vCPUs (AMD EPYC, Intel Xeon).", "r²SCAN response to a field in VASP, 4 runs (100 atoms): 1,932 to 2,663 s each on 16 vCPUs (AMD EPYC).", "r²SCAN+rVV10 force constants in VASP, 4 runs (100 atoms): 472 to 861 s each on 16 vCPUs (AMD EPYC, Intel Xeon).", "r²SCAN+rVV10 elastic constants in VASP, 6 runs (100 atoms): 705 to 1,176 s each on 16 vCPUs (AMD EPYC, Intel Xeon).", "HSE06 levels in VASP, 4 runs (100 atoms): 139 to 193 s each on 16 vCPUs (AMD EPYC, Intel Xeon).", "r²SCAN optical spectrum in VASP, 4 runs (100 atoms): 333 to 849 s each on 16 vCPUs (AMD EPYC, Intel Xeon)."]}